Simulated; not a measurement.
{"step": "Ti(CH3CH(CH3)O)2* → TiO(CH3CH(CH3)O)* + CH3CHCH3*", "face": "TiN(100)", "about": "Part of a network of reactions for the thermal atomic layer deposition of TiN on itself. The slab was cut from the crystal at rev-vdW-DF2's lattice (a = 4.230 Å), and is 6.4 Å thick, with its lowest 50% of atoms held and N and Ti outermost. In rev-vdW-DF2 it had the lowest surface energy of 6 endings with the film's own formula, of 6 low-index faces that aren't polar, each in its smallest cell. In rev-vdW-DF2's tests of this slab with Cl, CO and an adatom, a finer k-mesh than the energies' moved an energy of adsorption by up to 0.03 eV (1.4%), a wider cell (where the site was the same) by 0.010 eV (0.5%), and more held layers by 0.12 eV (6.2%), where the percentages are of those energies' mean size. Its low work function can bring the program's warning of density in the vacuum, but 7.5 Å more vacuum moved the energies of NH₃, NH₂ and Br by under 0.001 eV (0.1% of their binding). Vibrations are taken on a rigid slab, so by the reduced mass the stretch of a bond to one of its N, other than H's, can be a quarter or more too low.", "method": "Plane-wave PAW DFT in our DFT code. rev-vdW-DF2 made the structures and vibrations, from starts that learned potentials proposed, and r²SCAN+rVV10, optB88-vdW and RPBE are single points on those structures. optB88-vdW is close kin to rev-vdW-DF2, so their agreement shows little, and RPBE has no dispersion, so it binds large fragments too weakly. A star marks what is adsorbed. Each fragment is alone in its cell on a clean face, where a film that grows is crowded and rough. Energies are electronic, with no zero-point energy unless they say so. The slab is Ti48N48, with its lowest 48 atoms held, in a cell of 1.07 nm² by 25 Å, with a dipole correction. Its k-mesh is 2×2 shifted for structures and 3×3 for energies, which are extrapolated from a Gaussian smearing of 0.2 eV. Each energy had a search for lower electronic states. rev-vdW-DF2's also tested for a magnet, and the other methods have spin only where it found one. Wavenumbers are with the slab held still, so by the reduced mass the stretch of a bond to one of its atoms is too low, by up to about half where that atom is much the lighter. Reactants and products are each at their lowest found, and apart, from runs that aren't among those timed here. Atoms count as bonded within 1.22 times the sum of their covalent radii plus 0.1 Å, and hollows of different stacking aren't told apart.", "search": "The learned potential PET-MAD began 18 scans and 40 guesses with the bonds half made, and refined the lowest, which it also tried at 24 other places. Another learned potential climbed from 32 copies of the lowest tops. DFT tried 3 of the lowest paths, and a lower one may exist. Moves between sites and conformers are taken to be faster than the step. One calculator jumped between all these structures, which is the likely cause of any warning on its trajectory's energy.", "known_errors": ["Against 15 barriers of small molecules on Ru, Rh, Ir and NiAl, derived from measurements (three are those of functionals that match molecular beams, one of them RPBE), the mean absolute error was 0.41 eV (46% of the mean size) in rev-vdW-DF2, 0.50 (55%) in r²SCAN+rVV10, 0.35 (39%) in optB88-vdW and 0.16 (18%) in RPBE. On average rev-vdW-DF2 put the 7 from the gas 0.56 eV (77%) too low, the 5 splittings on the surface 0.29 eV (31%) too low and the 3 recombinations 0.28 eV (22%) too high. In rev-vdW-DF2, 29 differences between them of over 0.2 eV (0.87 on average) were 58% off, and 86% had the right sign. So rev-vdW-DF2 missed our pass mark (0.2 eV and 25%, with differences under 50% off and 85% right in sign). RPBE met it. Trends between faces are barely tested. No measured case had a halogen, a precursor or a large ligand, or was on Mo or a silicide.", "In all 26 whole reactions that were checked against tabulated enthalpies (of metal halides, carbonyls and RuO₄), all four methods put the way from the gaseous precursor to the film too far uphill, by a mean 1.6 to 1.9 eV a molecule (47% to 57% of the mean size). Their spread doesn't show this error, and how it's shared among the steps is unknown.", "A random 162 steps were searched again on PET-MAD alone, about three times as hard and from another seed. In rev-vdW-DF2 its top was over 0.1 eV lower (about 14% of a typical barrier) in 24, and that much higher in 11. Only 10 of the lower ones were converged saddles that lead to the products, and those were at most 0.5 eV lower.", "As a test of the program alone, VASP made r²SCAN+rVV10 single points on the same structures for 1099 steps of smaller fragments without spin. Its barriers differed from our DFT code's by a mean 0.004 eV (0.6% of their mean size), and by at most 0.03."], "outcome": "The top is a saddle that was converged on DFT's forces, with a negative curvature along its mode. DFT relaxations from its two sides gave the structures before and after it. Those could stop at 0.05 eV/Å, so either may be a shelf and no true minimum.", "top_above_the_reactants_eV": {"rev-vdW-DF2": 1.26, "r²SCAN+rVV10": 1.38, "optB88-vdW": 1.24, "RPBE": 1.25, "range": "0.14 eV, 11% of their mean size (0.14 eV without RPBE)"}, "reaction_energy_eV": {"rev-vdW-DF2": -0.23, "r²SCAN+rVV10": -0.47, "optB88-vdW": -0.32, "RPBE": -0.27, "range": "0.24 eV, 74% of their mean size (0.24 eV without RPBE)", "signs": "agree"}, "rates": {"about": "By transition-state theory, at kT/h over the highest in free energy of the top and the two sides, with no tunnelling, diffusion or count of equivalent paths. Where two fragments meet, a constant is per site, and is to be multiplied by both coverages. The adsorbate's atoms vibrate harmonically on a rigid slab, with imaginary modes and those under 50 cm⁻¹ raised to that, which understates the entropy of what is loosely bound.", "°C": [200, 300, 400], "forward": {"rev-vdW-DF2_zero_point_change_to_the_top_eV": -0.1, "rev-vdW-DF2_prefactor_over_the_top_at_300_°C_per_s": "1.5e+13", "log10_rate_constant_per_s": {"rev-vdW-DF2": [0.8, 3.0, 4.6], "r²SCAN+rVV10": [-0.5, 2.0, 3.7], "optB88-vdW": [1.0, 3.2, 4.7], "RPBE": [0.9, 3.1, 4.7], "range": [1.5, 1.2, 1.0], "range_without_RPBE": [1.5, 1.2, 1.0]}}, "backward": {"rev-vdW-DF2_zero_point_change_to_the_top_eV": -0.01, "rev-vdW-DF2_prefactor_over_the_top_at_300_°C_per_s": "2.7e+13", "log10_rate_constant_per_s": {"rev-vdW-DF2": [-2.4, 0.4, 2.4], "r²SCAN+rVV10": [-6.2, -2.7, -0.3], "optB88-vdW": [-3.2, -0.2, 1.8], "RPBE": [-2.7, 0.1, 2.2], "range": [3.8, 3.1, 2.7], "range_without_RPBE": [3.8, 3.1, 2.7]}}}, "in_rev-vdW-DF2": {"apart": {"Ti(CH3CH(CH3)O)2*": "Ti to 1 N and 4 Ti; O to 1 Ti (×2)", "TiO(CH3CH(CH3)O)*": "Ti to 1 N and 4 Ti; O to 1 Ti (×2)", "CH3CHCH3*": "C to 1 Ti"}, "along_the_path": {"before": {"eV_against_the_top_on_the_structures_mesh": -1.23, "parting_C6–O12_Å": 1.42, "bonded": "Ti to 1 N and 4 Ti; O to 1 Ti (×2)"}, "top": {"eV_against_the_top_on_the_structures_mesh": 0.0, "parting_C6–O12_Å": 1.98, "bonded": "Ti to 1 N and 4 Ti; O to 1 Ti (×2)"}, "after": {"eV_against_the_top_on_the_structures_mesh": -2.18, "parting_C6–O12_Å": 3.07, "bonded": "Ti to 1 N and 4 Ti; C to 1 Ti; O to 1 Ti (×2)"}}, "at_the_top": {"bonds_to_the_slab_Å": {"Ti1–N(s)": [1.9], "Ti1–Ti(s)": [2.87, 2.91, 2.92, 3.01], "O12–Ti(s)": [2.11], "O23–Ti(s)": [2.24]}, "own_bonds_Å": {"Ti1–C6": 2.6, "C2–C6": 1.5, "C6–C8": 1.5, "Ti1–O12": 1.82, "C13–C17": 1.52, "C17–C19": 1.52, "Ti1–O23": 1.95, "C17–O23": 1.42}, "bader_charge_e": -0.19, "bader_charges_e": {"Ti1": 1.42, "C2": -0.03, "C6": 0.03, "C8": 0.06, "O12": -1.01, "C13": 0.02, "C17": 0.54, "C19": 0.03, "O23": -1.2}, "work_function_eV": {"clean": 3.17, "with_it": 2.71}, "d_band_centre_of_the_bonded_atoms_when_clean_eV": 0.79, "largest_move_of_a_slab_atom_Å": 0.18, "wavenumbers_cm-1": "456i 20 49 53 60 68 92 118 131 134 152 188 201 227 233 248 269 276 326 345 366 395 418 468 522 702 761 829 864 889 904 911 928 963 1043 1105 1110 1117 1143 1146 1293 1304 1309 1336 1343 1351 1355 1405 1415 1420 1421 1424 1436 1444 1446 2812 2860 2893 2897 2925 2929 2955 2963 2993 2994 2995 3005 3010 3054", "structure_Å": "Ti1 0.00 0.00 1.86; C2 -0.95 1.13 4.21; H3 -0.62 0.11 4.48; H4 -1.38 1.55 5.15; H5 -0.07 1.73 3.95; C6 -1.98 1.11 3.12; H7 -1.96 1.97 2.44; C8 -3.37 0.71 3.51; H9 -3.38 -0.24 4.07; H10 -4.02 0.59 2.63; H11 -3.81 1.50 4.15; O12 -1.72 -0.56 2.08; C13 2.60 -1.04 4.14; H14 1.83 -0.58 4.78; H15 3.46 -1.31 4.76; H16 2.19 -1.96 3.70; C17 3.01 -0.08 3.03; H18 3.81 -0.56 2.43; C19 3.56 1.24 3.57; H20 3.88 1.89 2.74; H21 2.78 1.77 4.15; H22 4.42 1.07 4.23; O23 1.91 0.18 2.17; Ti(s) -0.40 2.10 -0.11; Ti(s) -2.13 -0.52 0.01; Ti(s) 0.44 -2.23 -0.11; Ti(s) 2.19 0.36 -0.05; N(s) 0.04 -0.05 -0.03"}}, "run_times": ["a search for a fragment's poses with the learned potential PET-MAD (119 atoms): 966 s on 16 vCPUs (Intel Xeon).", "a search for a step's saddles with the learned potential PET-MAD (119 atoms): 2,196 s on 16 vCPUs (AMD EPYC).", "rev-vdW-DF2 search for a saddle and its ends in our DFT code, with the learned potential PET-MAD choosing the steps (119 atoms): 930 s on 16 vCPUs (AMD EPYC).", "rev-vdW-DF2 relaxation of a slab in our DFT code (96 atoms): 72 s on 16 vCPUs (Intel Xeon).", "rev-vdW-DF2 single point on a slab in our DFT code, with a search for lower electronic states, 3 runs (96 to 119 atoms): 53 to 339 s each on 16 vCPUs (AMD EPYC, Intel Xeon).", "r²SCAN+rVV10 single point on a slab in our DFT code, with a search for lower electronic states, 2 runs (96 to 119 atoms): 141 to 406 s each on 16 vCPUs (AMD EPYC, Intel Xeon).", "optB88-vdW single point on a slab in our DFT code, with a search for lower electronic states, 2 runs (96 to 119 atoms): 53 to 128 s each on 16 vCPUs (AMD EPYC).", "RPBE single point on a slab in our DFT code, with a search for lower electronic states, 2 runs (96 to 119 atoms): 43 to 125 s each on 16 vCPUs (AMD EPYC, Intel Xeon).", "searches for saddles and their ends with a learned potential, and not DFT (119 atoms): 56 s on one shared H100.", "rev-vdW-DF2 force constants of an adsorbate by finite differences in our DFT code, 4 runs (119 atoms): 595 to 1,861 s each on 16 vCPUs (AMD EPYC, Intel Xeon)."]}